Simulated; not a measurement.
{"formula": "KAuI2Br2", "space_group": "P2_1/c", "property": "Bader charges", "method": {"name": "r²SCAN+rVV10, with Bader's analysis of the density", "program": "our DFT code", "known_error": "In our tests on over 100 crystals, our DFT code's and VASP's mean charges of an element differed by 0.01 e in the median, and by about 0.3 e at most, in perchlorates, where our DFT code's match a calculation with all the electrons."}, "notes": ["A Bader charge is not an oxidation state: in a salt it's usually smaller, and in an alloy it also counts how the atoms share the space.", "Our own script averages the atoms' charges, and gives any maximum of the density on a bond between two like atoms of a non-metal or metalloid to those atoms.", "The values leave out spin–orbit coupling.", "The remaining notes are on the crystal's structure and ground state.", "In our tests on compounds of Rh, Ir, Pd, Pt or Au with oxygen or a halogen, the gap in r²SCAN+rVV10 was typically 30 to 50% narrower than HSE06's, which may itself be too wide.", "With spin–orbit coupling a gap in r²SCAN+rVV10 is usually too narrow, so it needn't be nearer the real one than the gap without."], "values": {"mean_charges_e": {"K": 0.87, "Au": 0.31, "I": -0.2, "Br": -0.39}, "mean_basin_volumes_Å3": {"K": 23.5, "Au": 23.0, "I": 43.8, "Br": 36.6}}, "structure": {"cell": {"a": 7.205, "b": 6.463, "c": 10.137, "beta": 118.6}, "sites": [["K", "2a", 0, 0, 0], ["Au", "2d", 0.5, 0, 0.5], ["I", "4e", 0.4539, 0.1791, 0.8225], ["Br", "4e", 0.1146, 0.553, 0.8674]], "relaxed_in": "r²SCAN+rVV10", "starting_structure": "a calculated one, made by putting other elements into a structure from the Materials Project or the Crystallography Open Database and relaxing it with the learned potential PET-OMat"}, "ground_state": {"method": "r²SCAN+rVV10", "program": "our DFT code", "energy_above_hull_meV_per_atom": 9, "magnetic_order": "none"}, "run_times": {"this_property": ["Our DFT code, r²SCAN+rVV10 single point with Bader charges (12 atoms, 90 k-points): 27 s on 16 vCPUs (Intel Xeon)."]}}